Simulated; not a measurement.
{"formula": "GdPt4In", "space_group": "F-43m", "property": "relaxed structure and formation energy", "method": {"name": "r²SCAN", "program": "our DFT code", "known_error": "On alloys and other crystals with few anions or none in our tests, it missed measured formation enthalpies by 0.05 eV per atom and volumes by 1.5% on average. Its competing phases and elements may have used one too. Put on one zero, their energies agreed within 0.13 meV per atom in nine of ten, but about one magnetic run in fifty ended in another state."}, "notes": ["A learned potential took the relaxation's first steps, and DFT finished it. No distortion of lower symmetry was looked for, except any that an order of spins or orbitals brings, so the crystal may be unstable against one.", "The values with spin–orbit coupling rest on a further run, with no atom moved and the spins started along c. All the others leave it out. In our tests on six compounds, our DFT code and VASP differed by 0.01 eV per atom on average in the coupling's effect on the formation energy.", "The hull is built from a list of measured and predicted phases of these elements, in the same method. Most of those were relaxed by a learned potential and then loosely by DFT, which in a few left the potential's cell as it was.", "In our tests the cohesive energies of 22 transition metals missed by 0.4 eV per atom on average, and a compound carries its elements' errors in proportion.", "The states at the Fermi level are averaged over about 0.1 eV.", "The formation energy is relative to ferromagnetic hcp Gd, fcc Pt and tetragonal In.", "Our list of phases has no other structure of this formula, so none was compared.", "r²SCAN can choose the wrong magnetic order in a metal."], "caution": "Some of these results are doubtful; see the notes after them.", "values": {"formation_energy_eV_per_atom": -0.865, "energy_above_hull_meV_per_atom": 9, "cohesive_energy_eV_per_atom": 5.72, "band_gap_eV": 0.0, "states_at_fermi_level_per_eV_per_atom": 0.55, "unenhanced_sommerfeld_coefficient_mJ_per_K2_per_mol_of_atoms": 1.3, "density_g_per_cm3": 15.89, "volume_Å3_per_atom": 18.33, "magnetic_order": "ferromagnetic", "kind_of_order_is_decided_in_this_method": false, "net_moment_μB_per_formula_unit": 7.09, "formation_energy_with_spin_orbit_eV_per_atom": -0.839, "band_gap_with_spin_orbit_eV": 0.0, "states_at_fermi_level_with_spin_orbit_per_eV_per_atom": 0.47, "dimensions_of_bonding": 3, "is_polar": false, "nearest_neighbours_Å": {"Pt–Pt": 2.68, "Gd–Pt": 3.15, "Pt–In": 3.15}, "neighbours": {"Gd": "12 Pt at 3.15 Å and 4 In at 3.29 Å", "Pt": "6 Pt (3 at 2.68 and 3 at 2.70 Å), 3 In at 3.15 Å and 3 Gd at 3.15 Å [icosahedron]", "In": "12 Pt at 3.15 Å and 4 Gd at 3.29 Å"}, "lowest_mixture_of_other_formulas": [{"formula": "GdPt3", "space_group": "Pm-3m", "share_of_atoms": 0.667, "formation_energy_eV_per_atom": -0.999, "structure_is_from": "the Materials Project"}, {"formula": "PtIn", "space_group": "P6_3/mmc", "share_of_atoms": 0.333, "formation_energy_eV_per_atom": -0.626, "structure_is_from": "OQMD"}], "energy_above_that_mixture_meV_per_atom": 9}, "structure": {"cell": {"a": 7.606}, "sites": [["Gd", "4a", 0, 0, 0], ["Pt", "16e", 0.6245, 0.6245, 0.6245], ["In", "4c", 0.25, 0.25, 0.25]], "relaxed_in": "r²SCAN", "before_relaxation": {"source": "a calculated one from the Materials Project", "space_group": "F-43m", "cell": {"a": 7.613}, "sites": [["Gd", "4a", 0, 0, 0], ["Pt", "16e", 0.6245, 0.6245, 0.6245], ["In", "4c", 0.25, 0.25, 0.25]]}}, "notes_on_the_results": {"notes": ["The relaxed crystal is itself among the listed phases, one from the Materials Project, and the Materials Project or the COD lists a sample in its space group.", "The magnetic order is undecided, since the lowest states are too close to rank with confidence."]}, "run_times": {"relaxation_and_ground_state": ["Our DFT code, r²SCAN single point, 6 runs (spin-polarised): from 9 s (6 atoms, 5×5×5 k-mesh) to 40 s (12 atoms, 216 k-points, light settings) on 4 vCPUs (AMD EPYC), summing to 1.8 min.", "Our DFT code, r²SCAN single point, 2 runs (12 atoms, spin-polarised): 14 s (256 k-points, light settings) and 21 s (512 k-points) on 16 vCPUs (AMD EPYC).", "Our DFT code, r²SCAN relaxation (6 atoms, 7×7×7 k-mesh, spin-polarised, 4 steps): 18 s on 4 vCPUs (AMD EPYC).", "Our DFT code, r²SCAN single point with band energies (6 atoms, 1,024 k-points, bands at 72 k-points, spin-polarised): 32 s on 4 vCPUs (AMD EPYC).", "Our DFT code, r²SCAN single point with density of states (6 atoms, 6×6×6 k-mesh, 12×12×12 k-mesh for the density of states, spin-polarised): 19 s on 4 vCPUs (AMD EPYC).", "Our DFT code, r²SCAN+SOC single point with density of states (6 atoms, 6×6×6 k-mesh, 12×12×12 k-mesh for the density of states): 1.7 min on 16 vCPUs (AMD EPYC).", "Together these used 48 vCPU-minutes."]}}